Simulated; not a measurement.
{"formula": "Zr5CuSn3", "space_group": "P6_3/mcm", "property": "vacancy", "of": {"defect": "Sn vacancy", "ends_as": "Cu on Sn's site beside a vacancy of Cu", "charge": 0}, "method": {"name": "r²SCAN supercell, relaxed in a fixed cell", "program": "dft", "known_error": "In 25 pure metals the vacancy's energy was 0.3 eV from the measured one on average and up to 1.1 eV off; no alloy or metallic compound was checked, and of magnetic compounds only two oxides, whose O vacancies were 0.3 and 0.9 eV too high."}, "notes": ["It is in a supercell of 54 atoms that repeats every 10.5 Å.", "In the compound the chemical potential of Sn is at most its element's, and wherever it is lower, the vacancy costs less by as much.", "The values leave out spin–orbit coupling."], "structure": {"cell": {"a": 8.651, "c": 5.869}, "sites": [["Zr", "4d", "1/3", "2/3", 0], ["Zr", "6g", 0.2616, 0, 0.25], ["Cu", "2b", 0, 0, 0], ["Sn", "6g", 0.6136, 0, 0.25]], "relaxed_in": "r²SCAN", "starting_structure": "a calculated one from the Materials Project"}, "values": {"formation_energy_with_its_atom_put_in_its_element_eV": 2.49, "the_same_with_no_atom_moved_eV": 4.1, "element_as": "grey Sn (space group Fd-3m)", "change_of_net_moment_muB": 0.0}, "ground_state": {"method": "r²SCAN", "program": "dft", "energy_above_hull_meV_per_atom": 0, "magnetic_order": "none"}, "notes_on_the_results": {"notes": ["Relaxing moves the nearest atoms: 9 Zr by 0.03 to 0.26 Å inwards; 2 Sn by 0.02 Å outwards on average. One Cu atom moves into the empty site and leaves its own, so the defect is an antisite beside a vacancy of Cu. The distances that shorten by 0.4 Å or more, to under 3.6 Å, are 1 Cu–Zr from 6.55 to 2.81 Å, 3 Cu–Zr from 4.98 to 2.96 Å, 2 Cu–Zr from 5.79 to 3.06 Å, 1 Zr–Zr from 3.92 to 3.50 Å and 1 Cu–Sn from 5.51 to 3.43 Å.", "A learned potential (PET-OMat) gave DFT its first guess, and found no other low minimum by pushing the atoms around this vacancy. The potential also relaxed nearby atoms of other elements into the empty site. Only its lowest result was a further starting structure for DFT, with one Cu moved in from 3.7 Å away. That led to the lowest form. A form with the site still empty could persist behind a barrier, which wasn't calculated. Such a search can miss a still lower form. Also relaxed: the same site from its first guess, 1.48 eV higher (its largest move is Cu's 0.17 Å)."]}, "run_times": {"this_property": ["The learned potential PET-OMat, relaxations of a supercell with a vacancy (53 atoms, 1 defect position): 45 s on 16 vCPUs (AMD EPYC).", "r²SCAN relaxation in a fixed cell (53 atoms, 3×3×3 k-mesh, 5 steps): 82 s on 16 vCPUs (AMD EPYC).", "r²SCAN single point, 5 runs: from 19 s (18 atoms, 384 k-points) to 7.9 min (53 atoms, 3×3×3 k-mesh, spin-polarised) on 16 vCPUs (AMD EPYC), summing to 19 min.", "r²SCAN single point (18 atoms, 81 k-points): 19 s on 4 vCPUs (AMD EPYC).", "r²SCAN relaxation in a fixed cell, 2 runs (3×3×3 k-mesh, 5 steps): 3.1 min (53 atoms) and 9.3 min (54 atoms) on 16 vCPUs (Intel Xeon).", "r²SCAN single point, 3 runs (53 atoms): from 4.1 min (128 k-points) to 10 min (3×3×3 k-mesh, spin-polarised) on 16 vCPUs (Intel Xeon), summing to 20 min.", "Together these used 14 vCPU-hours.", "Its runs, timed or not, include those on the perfect crystal, but not any shared ones behind its element's energy.", "Besides those, the learned potential PET-OMat, relaxations with an atom of another element moved into the empty site: 8 min on 16 vCPUs (AMD EPYC), for 64 vacancies at once."]}}